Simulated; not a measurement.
{"material": "amorphous Ge₂₁As₁₈Te₄₇Se₁₄", "nominal_atomic_percent": {"As": 18.0, "Ge": 21.0, "Se": 14.0, "Te": 47.0}, "how_its_cells_were_made": "A learned potential (a NEP) cooled 6 melts of about 100 atoms (starting temperature 1200 K) at 0.7 K/ps, under 0.3 GPa, and another, PET-MAD, annealed them. VASP, in r²SCAN+rVV10 without spin, then relaxed each glass's atoms and volume at 0 K. The melts were cooled under a load, which was chosen to bring six trial glasses near their measured densities. So fast a quench leaves more disorder than a real glass has, and the composition may really crystallise or unmix.", "cell": "Number 6 of 6. One cell's values scatter about the glass's.", "atoms_in_the_cell": {"As": 18, "Ge": 21, "Se": 14, "Te": 47}, "structure": {"method": "A learned potential's quench, last relaxed in r²SCAN+rVV10 by our DFT code.", "cubic_cell_side_angstrom": 14.687, "positions_angstrom": {"As": [[3.6, 10.99, 11.47], [2.92, 7.33, 5.25], [2.23, 11.2, 2.14], [9.02, 13.16, 9.62], [4.51, 14.44, 7.54], [5.59, 14.51, 5.26], [11.8, 0.77, 11.85], [5.4, 11.35, 0.9], [0.29, 4.66, 0.73], [12.88, 1.47, 9.74], [0.49, 7.64, 5.86], [2.71, 3.81, 9.63], [13.46, 7.64, 9.12], [10.25, 14.47, 0.1], [5.47, 5.1, 6.98], [4.15, 12.76, 2.5], [13.88, 4.25, 11.93], [6.62, 6.93, 10.06]], "Ge": [[9.03, 8.76, 4.95], [7.67, 9.25, 2.95], [9.54, 6.44, 1.69], [11.21, 3.31, 9.76], [10.04, 8.99, 13.77], [9.53, 0.5, 11.04], [9.61, 12.04, 0.34], [14.39, 2.74, 4.45], [13.95, 14.43, 6.51], [2.93, 2.7, 11.87], [2.86, 4.76, 3.12], [0.76, 12.69, 3.45], [9.94, 7.44, 10.04], [2.6, 13.16, 6.61], [6.27, 2.77, 3.55], [5.21, 11.17, 4.45], [10.19, 11.71, 11.33], [5.53, 12.38, 8.44], [2.36, 6.23, 12.9], [7.15, 8.55, 6.81], [12.73, 4.98, 1.84]], "Se": [[14.09, 11.58, 5.05], [4.6, 1.99, 5.05], [11.82, 7.13, 1.25], [8.51, 11.06, 13.07], [7.95, 8.08, 0.87], [3.97, 10.66, 9.08], [11.53, 4.73, 11.7], [3.25, 4.17, 13.7], [2.04, 14.36, 4.58], [2.6, 4.93, 5.49], [6.75, 12.96, 10.44], [8.97, 2.48, 9.81], [11.28, 10.46, 0.76], [5.44, 8.85, 3.7]], "Te": [[10.91, 3.02, 1.83], [1.46, 2.61, 2.41], [14.68, 10.07, 13.76], [9.29, 0.29, 2.49], [0.53, 9.21, 7.91], [8.99, 4.35, 0.31], [14.28, 9.24, 3.95], [14.15, 5.18, 8.34], [11.65, 0.14, 7.88], [3.56, 0.2, 0.6], [11.53, 9.49, 11.08], [3.74, 7.97, 14.31], [2.39, 6.34, 10.31], [1.35, 12.35, 14.59], [7.87, 5.79, 7.86], [12.63, 0.88, 3.78], [8.28, 3.04, 5.22], [10.8, 10.66, 4.56], [1.03, 0.89, 12.2], [1.22, 9.78, 11.26], [5.35, 4.88, 2.36], [5.23, 9.02, 12.22], [1.7, 6.83, 2.08], [13.98, 14.07, 1.75], [0.53, 2.15, 6.83], [7.7, 11.86, 2.32], [13.9, 2.55, 13.97], [11.28, 10.69, 7.3], [8.25, 0.62, 13.32], [13.33, 5.1, 4.39], [8.18, 6.42, 12.06], [7.91, 9.21, 9.39], [5.17, 13.23, 13.79], [6.59, 0.81, 1.81], [8.1, 0.37, 5.98], [9.39, 6.23, 4.26], [14.41, 6.47, 13.36], [0.72, 13.09, 8.45], [2.94, 10.73, 5.7], [7.1, 11.49, 6.52], [5.3, 3.69, 9.23], [11.48, 7.89, 7.36], [11.62, 4.47, 7.44], [2.82, 14.37, 10.21], [12.36, 12.93, 12.17], [4.25, 7.39, 7.55], [5.02, 1.2, 11.64]]}}, "density": {"method": "The volume that VASP's r²SCAN+rVV10 gave after the learned potential's quench.", "known_error": "It was about 4% under the measured density in 32 chalcogenide glasses and films.", "g_per_cm3": 5.23}, "thermal_conductivity": {"method": "Calculated by the harmonic theory of Allen and Feldman, in r²SCAN+rVV10 without spin, by our plane-wave PAW DFT code. That relaxed the cell's atoms again at its volume, to 0.003 eV/Å, and found its force constants by perturbation theory, at 300 eV and Γ. They were interpolated to 4×4×4 wavevectors, with the long-ranged forces of the Born charges. A mode's diffusivity sums its couplings to the others by the heat flux, and we gave that sum's delta function a Gaussian's standard deviation of 0.32 meV, which is four spacings of the lower half of the modes. The modes have Bose–Einstein statistics, and the structure is frozen at every temperature. Anharmonicity, the long free paths of sound waves, any electrons' heat and a film's interfaces are left out.", "known_error": "It usually reads low, and it failed its check on changes. For about 35 chalcogenide glasses and films at room temperature, it gave a median of about 0.75 of the measured value, and 0.6 to 1.15 for eight in ten. Most bulk selenides read about 0.7, as did Ge₂Sb₂Te₅, the best-measured film, while one laboratory's films and two Te-rich glasses mostly read high. It followed the changes among bulk Ge–Ga–Se glasses, but among like tellurides it did worse than assuming none. Other temperatures are unchecked, and many such glasses soften or crystallise below 600 K.", "at_300_k_w_per_m_k": 0.135, "along_x_y_and_z_at_300_k_w_per_m_k": [0.122, 0.135, 0.15], "by_temperature_w_per_m_k": {"100 K": 0.126, "150 K": 0.131, "200 K": 0.134, "250 K": 0.135, "300 K": 0.135, "400 K": 0.136, "500 K": 0.136, "600 K": 0.136}}, "dielectric_response": {"method": "Perturbation theory in r²SCAN+rVV10 by our DFT code, on one shifted k-point, with the ions' part from the harmonic modes at Γ. One soft mode can dominate that part in a cell.", "known_error": "These weren't checked against measurements, and defect levels in a quenched cell's gap can inflate them. In 99 chalcogenide cells the electronic constant was a median 6% above that of a method in VASP, and the static one 9%. In this cell, the program warned that the k-points may be too few for this response.", "electronic_dielectric_constant": 14.7, "static_dielectric_constant": 24.5, "mean_born_charges_e": {"As": 0.96, "Ge": 2.21, "Se": -1.76, "Te": -0.83}}, "run_times": ["r²SCAN+rVV10 relaxation, perturbation theory with a field and Allen–Feldman sums in our DFT code (100 atoms): 1,158 s on 16 vCPUs (AMD EPYC)."]}